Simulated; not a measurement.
{"formula": "Hf2WIn", "space_group": "P4/mmm", "property": "optical response and colour of a metal", "method": {"name": "r²SCAN", "program": "dft", "known_error": "In our tests on 21 metals, its reflectance near 633 nm missed the measured one by 4 percentage points in the median, but by 19 to 28 in copper, TiN and AuAl₂, and in an earlier test by 38 in VN."}, "notes": ["The spectrum is that of independent particles, without local fields or spin–orbit coupling. The free electrons' damping isn't calculated, but taken as 0.1 eV. The transitions between bands are smeared by 0.1 eV, and their lifetimes, which would smooth peaks and dips, are left out.", "A reflectance is a flat surface's at normal incidence, and the colour is that of its mirror reflection in daylight. They and ε are means over polarisations. The film is free-standing and has that mean ε, and the sunlight is AM1.5G. The sphere is far smaller than the wavelength, and a value for a range is a mean over photon energy.", "The lowest plasmon is taken as the first energy at which ε₁ rises through zero with an ε₂ under 2, or under 5 if that zero is sharp. The strongest peak of energy loss can lie far higher. Over 8 eV ε₁ often grazes zero, so the plasmon can be many eV wide, and another zero could have counted. Its energy hasn't been tested against measurement."], "values": {"unscreened_plasma_energy_of_free_electrons_eV": 4.06, "least_unscreened_plasma_energy_over_polarisations_eV": 3.68, "polarisation_of_plasmon_and_onset": "across c", "lowest_plasmon_eV": 16.98, "interband_onset_eV": null, "reflectance_percent": {"450 nm": 47, "550 nm": 49, "633 nm": 49, "650 nm": 49}, "permittivity_at_633_nm": {"ε1": 13, "ε2": 19}, "interband_ε2": {"0.5 eV": 13, "0.75 eV": 28, "1 eV": 15, "1.25 eV": 15, "1.5 eV": 19, "2 eV": 19, "3 eV": 22, "5 eV": 14}, "colour_CIELAB": {"L*": 75, "a*": 0, "b*": 1, "C*": 1}, "sunlight_absorbed_by_an_opaque_piece_percent": 50, "daylight_through_a_10_nm_film_percent": 21, "width_of_hyperbolic_range_eV": 0.0, "absorption_of_a_small_sphere_in_water_um2_per_um3": {"400 to 700 nm": 8.9, "700 to 1350 nm": 4.6}, "mean_interband_ε2_from_800_to_2500_nm": 19}, "structure": {"cell": {"a": 3.449, "c": 6.712}, "sites": [["Hf", "2g", 0, 0, 0.2259], ["W", "1c", 0.5, 0.5, 0], ["In", "1d", 0.5, 0.5, 0.5]], "relaxed_in": "r²SCAN", "starting_structure": "a calculated one from the Alexandria database"}, "ground_state": {"method": "r²SCAN", "program": "dft", "energy_above_hull_meV_per_atom": 32, "magnetic_order": "none"}, "notes_on_the_results": {"notes": ["The free electrons' plasma energy is 4.06 eV (4.2 across c and 3.7 along c). The plasmon is given for light polarised across c, where the crystal conducts best. That polarisation's ε₁ first rises through zero at 0.99 eV, but with an ε₂ of 18 that is too damped to count as a plasmon. The lowest zero that is sharp, or has little loss, is the plasmon at 16.98 eV.", "Up to 8 eV, the mean ε₂ of the transitions between bands has local peaks of 30 at 0.7 eV and 26 at 3.2 eV. For light polarised across c, the ε₂ of the transitions between bands is already over 1 at 0.3 eV, the lowest energy that is looked at, so no onset is given. A clear window, in which it stays under 1 just above the plasmon, is looked for only where the plasmon lies under 5 eV.", "Between 0.5 and 5 eV, a small sphere of it in water absorbs with its most prominent peak at 1.00 eV, where its cross-section for each volume is 4.8 μm² per μm³ and ε is 0.72 + 18i for the polarisation that absorbs most. By 5 eV that cross-section has risen further, to 39. The sphere's plasmon needs ε₁ near −3.5 and a small ε₂.", "From 3.41 eV to 3.98 eV, ε₁ is negative for one polarisation and positive for another, and that is the widest of several such stretches. But to count as hyperbolic it has to be larger in size than ε₂ in both, and no such range is 0.05 eV wide. Within that stretch it comes nearest at 3.72 eV, where ε is −2.5 + 17i across c and 4.2 + 22i along c."]}, "run_times": {"this_property": ["r²SCAN single point with independent-particle optics (4 atoms, 810 k-points, 405-point k-mesh for the optics, 79 bands, k·p interpolation between the k-points): 48 s on 4 vCPUs (AMD EPYC)."]}}